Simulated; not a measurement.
{"formula": "Mg2Ge", "space_group": "Fm-3m", "property": "vacancy", "of": {"defect": "Mg vacancy", "charge": 0}, "method": {"name": "r²SCAN supercell, relaxed in a fixed cell", "program": "dft", "known_error": "In 25 pure metals the vacancy's energy was 0.3 eV from the measured one on average and up to 1.1 eV off, and five vacancies other than O's in compounds with a gap were 0.2 to 1.1 eV too low; no alloy or metallic compound was checked, and of magnetic compounds only two oxides, whose O vacancies were 0.3 and 0.9 eV too high."}, "notes": ["It is in a supercell of 60 atoms that repeats every 11.9 Å.", "In the compound the chemical potential of Mg is at most its element's, and wherever it is lower, the vacancy costs less by as much.", "This functional tends to spread holes that may really be localised, with a distortion and a deep level, and no starting structure was made to localise one.", "Only the neutral defect was calculated, though in a crystal with a gap a charged one may cost less."], "caution": "Some of these results are doubtful; see the notes after them.", "values": {"formation_energy_with_its_atom_put_in_its_element_eV": 1.6, "the_same_with_no_atom_moved_eV": 2.08, "element_as": "hcp Mg (space group P6_3/mmc)", "change_of_net_moment_muB": 0.0}, "structure": {"cell": {"a": 6.367}, "sites": [["Mg", "8c", 0.25, 0.25, 0.25], ["Ge", "4a", 0, 0, 0]], "relaxed_in": "r²SCAN", "starting_structure": "a measured one from the Crystallography Open Database"}, "ground_state": {"method": "r²SCAN", "program": "dft", "energy_above_hull_meV_per_atom": 0, "magnetic_order": "none"}, "notes_on_the_results": {"notes": ["Relaxing moves the nearest atoms: 4 Ge by 0.10 Å outwards on average; 6 Mg by 0.20 Å inwards on average.", "The crystal's gap in r²SCAN is 0.44 eV, and the vacancy leaves 2.0 holes in the valence band or near it. Electrons or holes crowd the band of so small a cell, and an estimate of that, 0.20 eV, has been taken off the energy. Even so, the vacancy's energy can lie 0.5 eV from a lone one's.", "A learned potential (PET-OMat) gave DFT its first guess, and found no other low minimum by pushing the atoms around this vacancy.", "The remaining notes are on the crystal's structure and ground state.", "In r²SCAN, a gap as narrow as this crystal's is often half the real one, or less."]}, "run_times": {"this_property": ["The learned potential PET-OMat, relaxations of a supercell with a vacancy (59 atoms, 1 defect position): 34 s on 16 vCPUs (AMD EPYC).", "r²SCAN relaxation in a fixed cell, 2 runs (2×2×2 k-mesh, 4 steps): 43 s (59 atoms) and 99 s (60 atoms) on 16 vCPUs.", "r²SCAN single point, 3 runs (59 atoms): from 37 s (32 k-points) to 65 s (2×2×2 k-mesh, spin-polarised) on 16 vCPUs (AMD EPYC), summing to 2.3 min.", "r²SCAN single point, 3 runs: from 3 s (3 atoms, 160 k-points) to 75 s (59 atoms, 2×2×2 k-mesh) on 4 vCPUs (AMD EPYC), summing to 83 s.", "Together these used 90 vCPU-minutes.", "Its runs, timed or not, include those on the perfect crystal, but not any shared ones behind its element's energy."]}}